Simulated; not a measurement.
{"formula": "Y4CoGa", "space_group": "C2/c", "property": "electric field gradients and quadrupole couplings", "method": {"name": "r²SCAN", "program": "dft", "known_error": "In our tests on 74 crystals, none a known magnet or with a U, 83 quadrupole couplings lay typically 10% from the measured ones, but small ones can be far off, and in four salts with nearly degenerate d orbitals Fe's Mössbauer splittings were mostly 1.6 to 3 times too large."}, "notes": ["The gradients are for atoms at rest. Vzz is the tensor's principal value of largest size. A coupling is the size of eQVzz/h, for the isotope's tabulated quadrupole moment Q (Stone, IAEA, INDC(NDS)-0833, 2021). A site's number counts its element's sites in the structure's order.", "The remaining notes are on the crystal's structure and ground state.", "r²SCAN puts the magnetic metals Cr, Fe and Co too low in energy beside many of their compounds, so one that has been made can seem unstable, most of all where that element is among its competing phases.", "r²SCAN can give a metal moments that are too large, or that the real one lacks, and can choose the wrong order."], "caution": "Some of these results are doubtful; see the notes after them.", "values": {"sites": {"Y1": {"Vzz_1e21_V_per_m2": -4.92, "asymmetry": 0.56}, "Y2": {"Vzz_1e21_V_per_m2": -7.44, "asymmetry": 0.62}, "Co": {"Vzz_1e21_V_per_m2": -1.93, "asymmetry": 0.77, "isotope": "59Co", "quadrupole_coupling_size_MHz": 19.6, "highest_NQR_line_MHz": 3.94}, "Ga": {"Vzz_1e21_V_per_m2": 7.06, "asymmetry": 0.17, "Vzz_axis": "at 58° to its shortest bond (to Y)", "isotope": "69Ga", "quadrupole_coupling_size_MHz": 29.2, "highest_NQR_line_MHz": 14.7}}}, "structure": {"cell": {"a": 8.913, "b": 13.146, "c": 6.221, "beta": 120.72}, "sites": [["Y", "8f", 0.1189, 0.1757, 0.0894], ["Y", "8f", 0.211, 0.4347, 0.2997], ["Co", "4e", 0, -0.0009, 0.25], ["Ga", "4e", 0, 0.6321, 0.25]], "relaxed_in": "r²SCAN", "starting_structure": "a calculated one from the Alexandria database"}, "ground_state": {"method": "r²SCAN", "program": "dft", "energy_above_hull_meV_per_atom": 69, "magnetic_order": "antiferromagnetic"}, "notes_on_the_results": {"notes": ["By Löwdin's projections, Ga's p orbital along the axis of Vzz holds 0.88 electrons, and the two across it 0.96 each on average. These counts move charge from anions to cations, so they compare only between sites with like neighbours, and to about 0.03 electron. In our tests an imbalance of under 0.2 electron followed the gradient poorly.", "At Y1, Y2 and Co, a coarser mesh of k-points may change the gradient by up to a quarter, or by 0.04 × 10²¹ V/m² where it is small.", "The gradients are those of the magnetic state, whose order, uneven filling of the orbitals or slight distortion can give a site a gradient or an asymmetry that the structure's symmetry forbids. Where it makes a site's atoms differ, the largest is given. Vzz runs from −4.92 to −2.75 at Y1 and from −7.44 to −6.07 at Y2. An NQR line leaves out the hyperfine field of that order, which would split it.", "The remaining notes are on the crystal's structure and ground state.", "In its magnetic order, a distortion strains the crystal by up to 2.4% and shifts atoms by up to 0.08 Å, which is averaged out in the structure that is given."]}, "run_times": {"this_property": ["r²SCAN single point with electric field gradients, 2 runs (24 atoms, spin-polarised): 3.4 min (144 k-points) and 8.4 min (320 k-points) on 16 vCPUs (AMD EPYC).", "r²SCAN single point (24 atoms, 168 k-points, spin-polarised): 5.0 min on 16 vCPUs (AMD EPYC).", "Together these used 4.5 vCPU-hours."]}}